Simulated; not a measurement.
{"formula": "Li3SbSe3", "space_group": "R3c", "property": "electric field gradients and quadrupole couplings", "method": {"name": "r²SCAN", "program": "dft", "known_error": "In our tests on 74 crystals, 83 quadrupole couplings of various elements lay typically 10% from the measured ones, and within 25% four times in five, though small ones can be far off."}, "notes": ["The gradients are for atoms at rest. Vzz is the tensor's principal value of largest size. A coupling is the size of eQVzz/h, for the isotope's tabulated quadrupole moment Q (Stone, IAEA, INDC(NDS)-0833, 2021).", "Spin–orbit coupling is left out, which can move the gradients at and beside Sb. In our tests it moved some heavy elements' by next to nothing, and Bi's in Bi₂Se₃ by over half.", "The remaining notes are on the crystal's structure and ground state.", "The gap in r²SCAN is typically 20 to 30% too narrow, by our tests."], "caution": "Some of these results are doubtful; see the notes after them.", "structure": {"cell": {"a": 11.251, "c": 8.812}, "sites": [["Li", "18b", 0.0215, 0.3987, 0], ["Sb", "6a", 0, 0, 0.4504], ["Se", "18b", 0.0955, 0.5486, 0.2481]], "relaxed_in": "r²SCAN", "starting_structure": "a calculated one, made by putting other elements into a structure from the Materials Project or the Crystallography Open Database and relaxing it with the learned potential PET-OMat"}, "values": {"sites": {"Li": {"Vzz_1e21_V_per_m2": -0.065, "asymmetry": 0.91, "isotope": "7Li", "quadrupole_coupling_size_MHz": 0.063, "highest_NQR_line_MHz": 0.036}, "Sb": {"Vzz_1e21_V_per_m2": -22.9, "asymmetry": 0.0, "Vzz_axis": "along c", "isotope": "121Sb", "quadrupole_coupling_size_MHz": 301, "highest_NQR_line_MHz": 90.3}, "Se": {"Vzz_1e21_V_per_m2": 30.6, "asymmetry": 0.12}}}, "ground_state": {"method": "r²SCAN", "program": "dft", "energy_above_hull_meV_per_atom": 13, "magnetic_order": "none"}, "notes_on_the_results": {"notes": ["By Löwdin's projections, Sb's p orbital along the axis of Vzz holds 1.06 electrons, and the two across it 0.78 each on average. These counts move charge from anions to cations, so they compare only between sites with like neighbours, and to about 0.03 electron. In our tests such counts followed large changes of a gradient, but not always those of about 10%.", "Where the asymmetry is near 1, Vzz's sign and axis say little.", "The remaining notes are on the crystal's structure and ground state.", "Another structure of this formula, one built by analogy with a form of Li₃SbS₃, in space group Pna2_1, lies 11 meV per atom below the crystal."]}, "run_times": {"this_property": ["r²SCAN single point with electric field gradients (14 atoms, 175 k-points): 20 s on 4 vCPUs (Intel Xeon).", "r²SCAN single point (14 atoms, 175 k-points): 52 s on 4 vCPUs (Intel Xeon).", "Together these used 4.8 vCPU-minutes."]}}